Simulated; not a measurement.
{"formula": "Rb2H2Cl3F", "space_group": "Fmm2", "property": "Bader charges", "method": {"name": "r²SCAN, with Bader's analysis of the density", "program": "our DFT code", "known_error": "In our tests on over 100 crystals, our DFT code's and VASP's mean charges of an element differed by 0.01 e in the median, and by about 0.3 e at most, in perchlorates, where our DFT code's match a calculation with all the electrons."}, "notes": ["Sites are numbered by element in the order of the structure's list, and are given only where an element's atoms differ by 0.05 e or more.", "A Bader charge is not an oxidation state: in a salt it's usually smaller, and in an alloy it also counts how the atoms share the space.", "Our own script averages the atoms' charges, and gives any maximum of the density on a bond between two like atoms of a non-metal or metalloid to those atoms.", "The remaining notes are on the crystal's structure and ground state.", "The gap of a halide in r²SCAN is typically 25 to 35% too narrow, by our tests."], "values": {"mean_charges_e": {"Rb": 0.88, "H": 0.56, "Cl": -0.69, "F": -0.8}, "charges_of_unlike_sites_e": {"H1": 0.69, "H2": 0.42, "Cl1": -0.79, "Cl2": -0.65}, "mean_basin_volumes_Å3": {"Rb": 28.6, "H": 2.1, "Cl": 35.7, "F": 21.4}}, "structure": {"cell": {"a": 8.18, "b": 9.724, "c": 9.855}, "sites": [["Rb", "8b", 0.25, 0.25, 0], ["H", "4a", 0, 0, 0.2007], ["H", "4a", 0, 0, 0.7468], ["Cl", "4a", 0, 0, 0.3897], ["Cl", "8c", 0, 0.1593, 0.7505], ["F", "4a", 0, 0, 0.1006]], "relaxed_in": "r²SCAN", "starting_structure": "a calculated one from the Open Quantum Materials Database"}, "ground_state": {"method": "r²SCAN", "program": "our DFT code", "energy_above_hull_meV_per_atom": 15, "magnetic_order": "none"}, "notes_on_the_results": {"notes": ["The basins leave out 3% of the cell, where the density is under 0.001 electrons per bohr³."]}, "run_times": {"this_property": ["Our DFT code, r²SCAN single point with Bader charges (8 atoms, 6×6×6 k-mesh): 15 s on 4 vCPUs (Intel Xeon)."]}}